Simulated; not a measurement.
{"formula": "V3IrN", "space_group": "Cmcm", "property": "plasma frequency and Fermi velocity", "method": {"name": "r²SCAN", "program": "The DFT code and BoltzTraP2 26.3.1", "known_error": "In our tests on 28 metals, its plasma frequencies missed the measured ones by 13% in the median and were mostly too high, most of all in the magnets Fe and FeSn, at 1.7 and 2.6 times the measured."}, "notes": ["BoltzTraP2 interpolated the bands from 5299 irreducible k-points. The sums over the Fermi surface are at 300 K, without spin–orbit coupling, averaged over magnetic domains. The plasma frequency is Drude's, unscreened. All electrons are taken to have one mean free path λ, which isn't calculated. Correlations that make electrons heavier are left out.", "These are the figures of the magnetic order that is given, and can change much with that order."], "caution": "The crystal's structure or ground state is in some doubt; see the notes after the results.", "structure": {"cell": {"a": 2.815, "b": 10.488, "c": 8.04}, "sites": [["V", "4c", 0, 0.029, 0.25], ["V", "8f", 0, 0.3733, 0.0364], ["Ir", "4c", 0, 0.7473, 0.25], ["N", "4a", 0, 0, 0]], "relaxed_in": "r²SCAN", "starting_structure": "a calculated one from the Alexandria database"}, "values": {"plasma_frequency_eV": 2.4, "rms_fermi_velocity_1e5_m_per_s": 1.92, "resistivity_times_mean_free_path_1e-16_ohm_m2": 18.2, "lowest_plasma_frequency_eV": 1.73, "highest_plasma_frequency_eV": 2.97, "resistivity_times_mean_free_path_along_best_axis_1e-16_ohm_m2": 13.4, "resistivity_times_mean_free_path_along_worst_axis_1e-16_ohm_m2": 30.0}, "ground_state": {"method": "r²SCAN", "program": "dft", "energy_above_hull_meV_per_atom": 54, "magnetic_order": "antiferromagnetic"}, "notes_on_the_results": {"notes": ["The plasma frequency is 2.97 eV along a, 2.33 along c and 1.73 along b, with a root mean square of 2.40. On their own k-mesh, these sums have 0.71 states per eV and atom at the Fermi level.", "The resistivity times λ is 13.4 × 10⁻¹⁶ Ω m² along a, 17.6 along c and 30.0 along b, with a harmonic mean of 18.2.", "The remaining notes are on the crystal's structure and ground state.", "DFT often gives a metal weak moments that the real one lacks, so this one's may not be real.", "In its magnetic order, a distortion shifts atoms by up to 0.01 Å, which is averaged out in the structure that is given."]}, "run_times": {"this_property": ["r²SCAN single point with band energies, 25 runs (20 atoms, 400 k-points, spin-polarised): from 72 s (bands at 100 k-points) to 4.5 min (bands at 273 k-points) on 16 vCPUs, summing to 64 min.", "BoltzTraP2, band interpolation and Boltzmann transport, 4 runs (20 atoms, 24 bands): from 4 s (100 irreducible k-points) to 18 s (1,905 irreducible k-points) on 4 vCPUs (AMD EPYC), summing to 31 s.", "BoltzTraP2, band interpolation and Boltzmann transport (20 atoms, 24 bands, 5,299 irreducible k-points): 73 s on 32 vCPUs (AMD EPYC).", "Together these used 18 vCPU-hours."]}}